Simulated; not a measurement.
{"formula": "MnScInS3", "space_group": "Cmcm", "property": "orbital make-up of the electronic states", "method": {"name": "r²SCAN, with Löwdin's projections of the states", "program": "our DFT code", "known_error": "In our tests on 61 crystals, our DFT code and VASP agreed within 0.05 eV on a centre and 1 point on a share nine times in ten, but another choice of orbitals often changes a share by 10 to 60% of itself, and typically moves a centre by 0.1 eV, or by 0.3 for an early metal's d and 0.7 for a metal's p."}, "notes": ["Our DFT code projects the states on free atoms' orbitals, made orthogonal by Löwdin's method, and our own script averages over energy, so counts and shares are approximate.", "A shell's centre is the mean energy of the middle 80% of its filled states, over all its element's atoms, and its marks are the means around their 10% and 90% points. Its count includes its share of the bonds, so a formally empty shell has one too.", "Energies are from the valence-band top, and states are counted down to −12 eV, or −17 for Sc 3d, In 5s, In 5p and S 3p. A shell may have gaps between its marks, so its centre is a mean and needn't be a level. Weight in a distant band can pull a mark far out, and the centre too.", "The shares of the highest filled and the lowest empty state are means over any states that are degenerate with them. Those within 0.3 eV can differ, since a flatter band nearby can outweigh that state.", "The rest of the states lies in shells that aren't named, such as most elements' outer s, or in no orbital, as between the atoms. Most metals' empty p shells aren't projected on, so their neighbours' counts and shares take in part of that weight.", "The d shell of Sc is wide enough to take in part of the neighbours' states, so its weight in the filled states can be too high.", "These states are calculated without spin–orbit coupling, which would split In 5p.", "The remaining notes are on the crystal's structure and ground state.", "r²SCAN can choose the wrong magnetic order, or give one to a crystal that really has none."], "caution": "The crystal's structure or ground state is in some doubt; see the notes after the results.", "structure": {"cell": {"a": 3.764, "b": 13.744, "c": 10.255}, "sites": [["Mn", "4c", 0, 0.4275, 0.25], ["Sc", "4a", 0, 0, 0], ["In", "4c", 0, 0.7163, 0.25], ["S", "4c", 0, 0.0414, 0.25], ["S", "8f", 0, 0.373, 0.0347]], "relaxed_in": "r²SCAN", "starting_structure": "a calculated one from the Alexandria database"}, "values": {"filled_shells": {"Mn 3d": {"electrons_per_atom": 5.3, "centre_eV": -3.21, "lower_mark_eV": -4.7, "upper_mark_eV": -1.3}, "Sc 3d": {"electrons_per_atom": 1.6, "centre_eV": null, "lower_mark_eV": null, "upper_mark_eV": -1.5}, "In 5s": {"electrons_per_atom": 1.8, "centre_eV": -3.49, "lower_mark_eV": -6.0, "upper_mark_eV": -1.0}, "In 5p": {"electrons_per_atom": 1.0, "centre_eV": null, "lower_mark_eV": null, "upper_mark_eV": -1.6}, "S 3p": {"electrons_per_atom": 4.8, "centre_eV": -3.23, "lower_mark_eV": -5.2, "upper_mark_eV": -1.4}}, "shares_within_0.3_eV_of_the_valence_band_top_percent": {"S 3p": 48, "Mn 3d": 25, "In 5s": 16, "In 5p": 4, "Sc 3d": 2, "the rest": 5}, "shares_within_0.3_eV_of_the_conduction_band_bottom_percent": {"Sc 3d": 40, "Mn 3d": 28, "In 5p": 16, "S 3p": 8, "In 5s": 1, "the rest": 8}, "shares_of_the_highest_filled_state_percent": {"S 3p": 52, "Mn 3d": 23, "In 5s": 18, "Sc 3d": 1, "In 5p": 1, "the rest": 4}, "shares_of_the_lowest_empty_state_percent": {"In 5p": 34, "Sc 3d": 29, "Mn 3d": 20, "S 3p": 8, "the rest": 9}}, "ground_state": {"method": "r²SCAN", "program": "our DFT code", "energy_above_hull_meV_per_atom": 93, "magnetic_order": "antiferromagnetic"}, "notes_on_the_results": {"notes": ["Part of Sc 3d lies far down, among the s bands, which pull its lower mark down to −10.0 eV, and can pull its centre too, which comes out at −3.49 eV, so neither is given as a value.", "Part of In 5p lies far down, among the s bands, which pull its lower mark down to −13.2 eV, and can pull its centre too, which comes out at −5.16 eV, so neither is given as a value.", "The remaining notes are on the crystal's structure and ground state.", "Without a U, the gap in r²SCAN of a compound with moments on an open d shell can be several times too narrow."]}, "run_times": {"this_property": ["Our DFT code, r²SCAN single point with density of states (24 atoms, 48 k-points, 384-point k-mesh for the density of states, spin-polarised): 99 s on 16 vCPUs (AMD EPYC)."]}}